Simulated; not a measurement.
{"material": "I4/mcm Mo₅Si₃(100) on P-3m1 ZrTe₂(0001)", "family": "joints between two conductors", "design": {"substrate": "ZrTe2", "film": "Mo5Si3", "fit": 1}, "method": "One abrupt interface between two stoichiometric slabs in vacuum, at 0 K, with the film strained to the substrate. Indices are on the axes of each space group's standard setting. Each crystal was relaxed beforehand in r²SCAN+rVV10 in VASP. The learned potential PET-MAD ranked its faces and endings, and with D3 chose the arrangement, and but for magnetic metals and some other magnets set the film's thinning and inner displacements and each slab's far face, which DFT holds as they are. r²SCAN+rVV10 in our DFT code (PAW, 480 eV, dipole correction) relaxed up to 6 Å on each side of the interface, and the same atoms of each slab alone, for up to three pairs of endings. The values are those of the pair with the highest work of separation less the cost of its two cuts, which is the potential's less what the bare slabs gain in DFT.", "check_against_measurements": {"summary": "The works were compared with published values for 30 pairs. The 6 pairs of solid elements, whose values rest on estimated surface energies, were 0.27 J/m² off (root mean square), but the 24 of a metal on a carbide, nitride or boride, mostly measured as liquid drops and then raised by 28% (the median by which the solid metals' calculated surface energies exceed their liquids' measured surface tensions), were 1.3 J/m² too high on average, and their differences hardly beat predicting none (1.15 against 1.26 J/m²). The work functions of 41 faces, nearly all of elements, were 0.31 eV off, and 0.11 eV too low on average. Works between other compounds, and the distance, are unchecked. About a fifth of the library was added after this comparison: most of its magnets, ordered alloys and semimetals, every crystal of over 24 atoms, and those with Pr, Nd or a noble gas.", "properties": {"work of separation": {"bar": "missed, with an error in a change of 1.18 J/m², against a bar of 0.45 and 1.44 for predicting no change", "least_change_taken_as_resolved": "1.45 J/m²"}, "contact potential": {"bar": "missed, with an error in a change of 0.41 eV, against a bar of 0.30 and 0.82 for predicting no change", "least_change_taken_as_resolved": "0.45 eV"}}}, "warnings": ["Nothing tests how far the two crystals would react in time, or whether this interface could be grown. Other faces, endings or oxygen contents can give very different values."], "caution": "Some of these results are doubtful; see the notes after them.", "substrate": {"formula": "ZrTe2", "space_group": "P-3m1", "lattice_lengths_A": [3.989, 3.989, 6.779], "face": "(0001)", "cells_in_the_ending": 1, "outer_planes_before_relaxing": "Te, Zr at 1.8 Å", "on_the_relaxed_bare_face": "each element's outermost atom lies at a depth of 0.0 Å for Te and 1.8 Å for Zr", "bare_work_function_eV": 5.02}, "film": {"formula": "Mo5Si3", "space_group": "I4/mcm", "lattice_lengths_A": [9.634, 9.634, 4.892], "face": "(100)", "cells_in_the_ending": 1, "outer_planes_before_relaxing": "Mo₂, Mo₂Si₂ at 0.7 Å, Mo₂ at 1.5 Å, Si₂ at 2.4 Å", "on_the_relaxed_bare_face": "each element's outermost atom lies at a depth of 0.0 Å for Mo and 0.2 Å for Si", "note": "The lattice lengths are the unstrained crystal's, and the bare levels the strained film's.", "bare_work_function_eV": 4.27}, "fit": "3 cells of Mo₅Si₃(100) on 10 of ZrTe₂(0001), with [01-1] along [5-4-10], in 137.8 Å² and 204 atoms; the film is strained by +0.8% and −3.3% in the plane and +1.0% along its normal", "values": {"work_of_separation_J_per_m2": 1.34, "shortest_distance_across_A": 2.67, "contact_potential_eV": -0.75}, "standard_errors": {}, "definitions": {"work_of_separation_J_per_m2": "The energy to part the interface into two relaxed slabs, with the film still strained.", "shortest_distance_across_A": "The shortest distance between an atom of the substrate and one of the film.", "contact_potential_eV": "The film's work function less the substrate's, on the bare faces that join."}, "search": ["the learned potential PET-MAD, with D3's dispersion, relaxed 30 placings of 3 pairs of endings, and has a work of separation of 1.55 J/m² for this one", "ZrTe₂ ends, before relaxing and in one cell of its face, in Te, Zr at 1.8 Å", "Mo₅Si₃ ends, before relaxing and in one cell of its face, in Mo₂, Mo₂Si₂ at 0.7 Å, Mo₂ at 1.5 Å, Si₂ at 2.4 Å"], "other_endings": ["in the same DFT with Mo₅Si₃ ending in Mo₂, Si₂ at 1.0 Å, Mo₂ at 1.9 Å, Mo₂Si₂ at 2.7 Å, which ranks 0.12 J/m² behind: contact potential −0.82 eV and work of separation 1.04 J/m², with a bare work function of 4.20 eV for Mo₅Si₃ and Mo–Te nearest across (its joined cell's furthest atom, of Te, moved 0.38 Å)", "in the same DFT with Mo₅Si₃ ending in Si₂, Mo₂ at 0.5 Å, Mo₂ at 1.0 Å, Si₂ at 1.6 Å, which ranks 0.53 J/m² behind: contact potential −0.40 eV and work of separation 0.83 J/m², with a bare work function of 4.61 eV for Mo₅Si₃ and Mo–Te nearest across (its joined cell's furthest atom, of Zr, moved 0.24 Å)"], "bonding": "shortest distance across 2.67 Å (Mo–Te, the film's atom first); contacts within 1.17 times their covalent radii and 0.7 Å of both atoms' shortest: Mo–Te 13.1 per nm² at 2.67–3.27 Å", "structure": {"cell_A": [[-1.994, 10.362, 0.0], [-11.966, -6.908, 0.0], [0.0, 0.0, 40.32]], "symbols": "Te Zr Te Te Zr Te Te Zr Te Te Zr Te Te Zr Te Te Zr Te Te Zr Te Te Zr Te Te Zr Te Te Zr Te Te Zr Te Te Zr Te Te Zr Te Te Zr Te Te Zr Te Te Zr Te Te Zr Te Te Zr Te Te Zr Te Te Zr Te Si Si Mo Mo Mo Mo Si Si Mo Mo Mo Mo Si Si Mo Mo Si Si Mo Mo Mo Mo Si Si Mo Mo Mo Mo Si Si Mo Mo Si Si Mo Mo Mo Mo Si Si Mo Mo Mo Mo Si Si Mo Mo Si Si Mo Mo Mo Mo Si Si Mo Mo Mo Mo Si Si Mo Mo Si Si Mo Mo Mo Mo Si Si Mo Mo Mo Mo Si Si Mo Mo Si Si Mo Mo Mo Mo Si Si Mo Mo Mo Mo Si Si Mo Mo Si Si Mo Mo Mo Mo Si Si Mo Mo Mo Mo Si Si Mo Mo Si Si Mo Mo Mo Mo Si Si Mo Mo Mo Mo Si Si Mo Mo Si Si Mo Mo Mo Mo Si Si Mo Mo Mo Mo Si Si Mo Mo", "substrate_atoms": 60, "positions_from_the_learned_potential_A": [[-7.98, -2.31, 7.2], [-9.98, -3.47, 8.96], [-9.98, -1.16, 10.73], [-7.93, -2.32, 14.14], [-9.77, -3.64, 15.88], [-10.14, -1.18, 17.36], [-9.98, 1.15, 7.2], [-11.98, -0.02, 8.96], [-11.98, 2.3, 10.73], [-9.9, 1.22, 14.04], [-12.02, -0.08, 15.41], [-12.13, 2.27, 17.28], [-5.99, 8.05, 7.2], [-7.99, 6.89, 8.96], [-5.99, -1.16, 10.73], [-4.26, -2.29, 14.03], [-8.12, 6.71, 16.0], [-5.82, -1.04, 17.39], [-5.99, 1.15, 7.2], [-7.99, -0.02, 8.96], [-7.99, 2.3, 10.73], [-6.1, 1.13, 13.87], [-7.95, 0.04, 15.84], [-7.89, 2.32, 17.7], [-7.98, 4.6, 7.2], [-9.98, 3.44, 8.96], [-7.99, -4.61, 10.73], [-7.98, 4.59, 14.04], [-9.92, 3.55, 15.86], [-10.04, 5.67, 18.09], [-2.0, 1.15, 7.2], [-4.0, -0.02, 8.96], [-4.0, 2.3, 10.73], [-1.98, 1.19, 13.76], [-3.99, 0.22, 15.54], [-3.95, 2.32, 17.65], [-3.99, 4.6, 7.2], [-6.0, 3.44, 8.96], [-5.99, 5.75, 10.73], [-4.03, 4.52, 13.85], [-5.96, 3.36, 15.66], [-5.87, 5.61, 17.5], [-11.97, 4.6, 7.2], [-2.01, 10.35, 8.96], [-11.98, -4.61, 10.73], [-11.81, 4.6, 13.93], [-11.93, -6.81, 15.47], [-12.02, -4.66, 17.59], [-11.97, -2.31, 7.2], [-2.01, 3.44, 8.96], [-2.01, 5.75, 10.73], [-11.85, -2.5, 14.0], [-2.06, 3.38, 15.64], [-2.06, 5.81, 17.21], [-2.0, 8.05, 7.2], [-4.0, 6.89, 8.96], [-2.01, -1.16, 10.73], [-2.09, 8.06, 13.83], [-4.2, 6.84, 15.47], [-3.97, 9.2, 17.15], [-2.06, 8.47, 33.12], [-7.72, -3.25, 33.12], [-13.23, 3.86, 32.44], [-10.52, 4.81, 32.44], [-4.55, 8.19, 32.03], [-9.89, -1.82, 32.03], [-1.81, 0.18, 31.65], [-10.63, -4.18, 31.64], [-12.64, -2.63, 30.64], [-1.8, 9.0, 30.64], [-12.21, -5.45, 29.93], [-11.87, 4.33, 29.93], [-3.56, 7.22, 29.91], [-13.2, -0.27, 29.9], [-11.43, 1.53, 29.19], [-10.32, -3.22, 29.19], [-8.28, -4.76, 28.28], [-13.47, 3.07, 28.28], [-7.59, -2.42, 27.76], [-2.2, 7.63, 27.76], [-10.84, -5.04, 27.25], [-1.6, 1.04, 27.25], [-10.16, -2.68, 26.71], [-2.29, -1.32, 26.71], [-13.63, 2.56, 25.83], [-0.81, 3.81, 25.82], [-13.2, -0.27, 25.08], [-3.56, 7.21, 25.07], [-11.87, 4.33, 25.07], [-12.21, -5.45, 25.08], [-10.45, -3.67, 24.33], [-11.31, 1.98, 24.37], [-1.97, 8.48, 23.44], [-7.82, -3.26, 23.44], [-11.23, -6.44, 22.92], [-10.5, 4.77, 22.9], [-4.54, 8.17, 22.38], [-9.9, -1.82, 22.37], [-1.8, 0.2, 21.98], [-10.61, -4.15, 21.85], [-12.66, -2.63, 20.94], [-1.83, 9.01, 20.97], [-12.2, -5.42, 20.29], [-11.86, 4.32, 20.36], [-3.58, 7.18, 20.16], [-13.2, -0.25, 20.12], [-11.49, 1.56, 19.76], [-10.24, -3.21, 19.43], [-4.72, -0.74, 33.12], [-12.38, -2.1, 33.12], [-3.93, 1.56, 32.44], [-1.21, 2.51, 32.44], [-7.21, -1.02, 32.03], [-2.58, 6.24, 32.03], [-6.46, 1.33, 31.65], [-3.32, 3.88, 31.64], [-5.33, 5.43, 30.64], [-4.46, -0.21, 30.64], [-4.89, 2.61, 29.93], [-2.57, 2.03, 29.93], [-6.22, -2.0, 29.91], [-5.89, 7.79, 29.9], [-2.13, -0.77, 29.19], [-3.0, 4.84, 29.19], [-0.97, 3.3, 28.28], [-4.16, 0.77, 28.28], [-12.24, -1.26, 27.76], [-4.86, -1.58, 27.76], [-3.53, 3.02, 27.25], [-6.26, 2.19, 27.25], [-2.84, 5.38, 26.71], [-6.94, -0.16, 26.71], [-4.32, 0.25, 25.83], [-5.46, 4.96, 25.82], [-5.89, 7.79, 25.08], [-6.22, -2.0, 25.07], [-2.57, 2.03, 25.07], [-4.89, 2.61, 25.08], [-3.14, 4.38, 24.36], [-2.0, -0.32, 24.37], [-4.63, -0.74, 23.44], [-12.48, -2.11, 23.43], [-3.93, 1.61, 22.92], [-1.19, 2.47, 22.91], [-7.21, -1.04, 22.38], [-2.58, 6.24, 22.36], [-6.49, 1.32, 21.91], [-3.29, 3.87, 21.93], [-5.31, 5.36, 20.95], [-4.48, -0.22, 20.98], [-4.88, 2.59, 20.33], [-2.55, 1.99, 20.35], [-6.23, -2.0, 20.19], [-5.9, 7.77, 20.14], [-2.18, -0.77, 19.77], [-2.92, 4.79, 19.62], [-9.38, 0.41, 33.12], [-5.07, 5.96, 33.12], [-8.58, 2.71, 32.44], [-5.86, 3.66, 32.44], [-11.86, 0.13, 32.03], [-5.23, -2.97, 32.03], [-11.12, 2.49, 31.65], [-7.97, 5.03, 31.64], [-7.99, -3.78, 30.64], [-9.11, 0.94, 30.64], [-9.55, 3.76, 29.93], [-7.22, 3.18, 29.93], [-10.88, -0.84, 29.91], [-8.55, -1.42, 29.9], [-6.78, 0.38, 29.19], [-7.66, 5.99, 29.19], [-5.63, 4.45, 28.28], [-8.82, 1.92, 28.28], [-4.93, 6.79, 27.76], [-9.51, -0.43, 27.76], [-8.18, 4.18, 27.25], [-10.91, 3.34, 27.25], [-7.5, 6.53, 26.71], [-11.6, 0.99, 26.71], [-8.98, 1.4, 25.83], [-8.12, -4.25, 25.82], [-8.55, -1.42, 25.08], [-10.88, -0.85, 25.07], [-7.22, 3.18, 25.07], [-9.55, 3.76, 25.08], [-7.79, 5.53, 24.34], [-6.65, 0.83, 24.35], [-9.28, 0.42, 23.44], [-5.15, 5.94, 23.43], [-8.57, 2.77, 22.91], [-5.85, 3.61, 22.91], [-11.86, 0.11, 22.38], [-5.24, -2.98, 22.38], [-11.1, 2.49, 21.98], [-7.95, 5.02, 21.89], [-8.0, -3.79, 20.96], [-9.15, 0.92, 20.98], [-9.55, 3.74, 20.29], [-7.22, 3.13, 20.33], [-10.9, -0.86, 20.18], [-8.55, -1.42, 20.13], [-6.85, 0.36, 19.61], [-7.64, 6.02, 19.62]], "relaxed_positions_A": [[-7.98, -2.31, 7.2], [-9.98, -3.47, 8.96], [-9.98, -1.16, 10.73], [-7.97, -2.33, 14.03], [-9.81, -3.6, 15.84], [-10.09, -1.19, 17.35], [-9.98, 1.15, 7.2], [-11.98, -0.02, 8.96], [-11.98, 2.3, 10.73], [-9.94, 1.19, 13.96], [-11.99, -0.11, 15.44], [-12.08, 2.21, 17.29], [-5.99, 8.05, 7.2], [-7.99, 6.89, 8.96], [-5.99, -1.16, 10.73], [-4.2, -2.32, 13.95], [-8.1, 6.82, 15.89], [-5.92, -1.05, 17.41], [-5.99, 1.15, 7.2], [-7.99, -0.02, 8.96], [-7.99, 2.3, 10.73], [-6.1, 1.15, 13.87], [-7.98, 0.02, 15.75], [-7.96, 2.34, 17.7], [-7.98, 4.6, 7.2], [-9.98, 3.44, 8.96], [-7.99, -4.61, 10.73], [-8.03, 4.61, 14.0], [-9.94, 3.49, 15.78], [-10.02, 5.66, 18.05], [-2.0, 1.15, 7.2], [-4.0, -0.02, 8.96], [-4.0, 2.3, 10.73], [-2.0, 1.15, 13.8], [-4.04, 0.1, 15.52], [-3.99, 2.29, 17.58], [-3.99, 4.6, 7.2], [-6.0, 3.44, 8.96], [-5.99, 5.75, 10.73], [-4.05, 4.51, 13.87], [-6.02, 3.42, 15.65], [-5.94, 5.67, 17.47], [-11.97, 4.6, 7.2], [-2.01, 10.35, 8.96], [-11.98, -4.61, 10.73], [-11.86, 4.61, 13.92], [-11.92, -6.9, 15.48], [-12.01, -4.68, 17.56], [-11.97, -2.31, 7.2], [-2.01, 3.44, 8.96], [-2.01, 5.75, 10.73], [-11.88, -2.5, 13.95], [-2.05, 3.36, 15.62], [-2.03, 5.75, 17.23], [-2.0, 8.05, 7.2], [-4.0, 6.89, 8.96], [-2.01, -1.16, 10.73], [-2.08, 8.02, 13.82], [-4.18, 6.83, 15.52], [-3.98, 9.21, 17.19], [-2.05, 8.49, 33.18], [-7.71, -3.23, 33.19], [-13.22, 3.88, 32.5], [-10.5, 4.83, 32.5], [-4.53, 8.21, 32.09], [-9.87, -1.8, 32.09], [-1.79, 0.2, 31.71], [-10.62, -4.16, 31.7], [-12.62, -2.61, 30.7], [-1.78, 9.02, 30.7], [-12.19, -5.43, 29.99], [-11.86, 4.35, 29.99], [-3.55, 7.23, 29.97], [-13.19, -0.25, 29.96], [-11.42, 1.55, 29.25], [-10.3, -3.2, 29.25], [-8.27, -4.74, 28.34], [-13.45, 3.09, 28.35], [-7.57, -2.4, 27.82], [-2.18, 7.65, 27.82], [-10.83, -5.02, 27.31], [-1.59, 1.06, 27.31], [-10.14, -2.66, 26.77], [-2.27, -1.3, 26.77], [-13.61, 2.57, 25.89], [-0.79, 3.83, 25.89], [-13.19, -0.25, 25.14], [-3.55, 7.23, 25.13], [-11.86, 4.35, 25.13], [-12.19, -5.43, 25.14], [-10.43, -3.66, 24.36], [-11.29, 1.99, 24.4], [-1.96, 8.49, 23.51], [-7.8, -3.23, 23.49], [-11.23, -6.43, 22.97], [-10.47, 4.81, 22.95], [-4.53, 8.2, 22.43], [-9.9, -1.8, 22.42], [-1.74, 0.23, 22.03], [-10.61, -4.13, 21.89], [-12.66, -2.62, 20.97], [-1.8, 9.05, 21.04], [-12.15, -5.37, 20.27], [-11.84, 4.35, 20.39], [-3.56, 7.2, 20.19], [-13.18, -0.23, 20.18], [-11.47, 1.56, 19.83], [-10.21, -3.19, 19.43], [-4.71, -0.72, 33.18], [-12.36, -2.08, 33.19], [-3.91, 1.58, 32.5], [-1.19, 2.53, 32.5], [-7.19, -1.0, 32.09], [-2.56, 6.26, 32.09], [-6.45, 1.35, 31.71], [-3.3, 3.9, 31.7], [-5.31, 5.45, 30.7], [-4.44, -0.19, 30.7], [-4.88, 2.63, 29.99], [-2.55, 2.05, 29.99], [-6.21, -1.98, 29.97], [-5.88, 7.81, 29.96], [-2.11, -0.76, 29.25], [-2.99, 4.86, 29.25], [-0.96, 3.32, 28.34], [-4.15, 0.79, 28.35], [-12.22, -1.25, 27.82], [-4.84, -1.56, 27.82], [-3.51, 3.04, 27.31], [-6.24, 2.21, 27.31], [-2.83, 5.4, 26.77], [-6.93, -0.14, 26.77], [-4.31, 0.27, 25.89], [-5.45, 4.98, 25.89], [-5.88, 7.81, 25.14], [-6.21, -1.98, 25.13], [-2.55, 2.05, 25.13], [-4.88, 2.63, 25.14], [-3.11, 4.41, 24.39], [-1.99, -0.31, 24.41], [-4.62, -0.73, 23.51], [-12.45, -2.08, 23.48], [-3.93, 1.61, 22.97], [-1.17, 2.49, 22.97], [-7.19, -1.0, 22.42], [-2.57, 6.25, 22.42], [-6.45, 1.37, 21.95], [-3.3, 3.87, 21.96], [-5.31, 5.37, 21.01], [-4.46, -0.19, 21.05], [-4.83, 2.62, 20.29], [-2.53, 1.97, 20.41], [-6.22, -1.98, 20.25], [-5.89, 7.81, 20.16], [-2.16, -0.76, 19.82], [-2.9, 4.83, 19.66], [-9.36, 0.43, 33.18], [-5.05, 5.98, 33.19], [-8.56, 2.73, 32.5], [-5.85, 3.68, 32.5], [-11.85, 0.15, 32.09], [-5.22, -2.96, 32.09], [-11.1, 2.51, 31.71], [-7.96, 5.05, 31.7], [-7.97, -3.76, 30.7], [-9.09, 0.96, 30.7], [-9.53, 3.78, 29.99], [-7.2, 3.2, 29.99], [-10.86, -0.83, 29.97], [-8.53, -1.4, 29.96], [-6.76, 0.4, 29.25], [-7.64, 6.01, 29.25], [-5.61, 4.47, 28.34], [-8.8, 1.94, 28.35], [-4.91, 6.81, 27.82], [-9.49, -0.41, 27.82], [-8.17, 4.2, 27.31], [-10.89, 3.36, 27.31], [-7.48, 6.55, 26.77], [-11.58, 1.01, 26.77], [-8.96, 1.42, 25.89], [-8.11, -4.23, 25.89], [-8.53, -1.4, 25.14], [-10.86, -0.83, 25.13], [-7.2, 3.2, 25.13], [-9.53, 3.78, 25.14], [-7.76, 5.56, 24.35], [-6.64, 0.84, 24.38], [-9.26, 0.43, 23.5], [-5.13, 5.97, 23.5], [-8.57, 2.78, 22.95], [-5.83, 3.65, 22.97], [-11.83, 0.17, 22.44], [-5.22, -2.99, 22.43], [-11.08, 2.55, 22.01], [-7.97, 5.02, 21.89], [-7.99, -3.76, 20.99], [-9.12, 0.97, 21.03], [-9.52, 3.71, 20.23], [-7.18, 3.15, 20.34], [-10.89, -0.86, 20.2], [-8.54, -1.39, 20.16], [-6.8, 0.38, 19.64], [-7.6, 6.05, 19.66]], "largest_force_eV_per_A": 0.068}, "notes_on_the_results": {"warnings": ["ZrTe₂ has few states at its Fermi level, which its faces, strain or doping can therefore move, and it's calculated without spin–orbit coupling."]}, "run_times": ["structure search with the learned potential PET-MAD and D3 (204 atoms): 397 s on 16 vCPUs (AMD EPYC).", "r²SCAN+rVV10 relaxation of a slab in our DFT code, 7 runs (60 to 204 atoms): 49 to 2,024 s each on 16 vCPUs (Intel Xeon).", "r²SCAN+rVV10 single point of a slab in our DFT code, 6 runs (144 to 204 atoms): 80 to 552 s each on 60 vCPUs (AMD EPYC, Intel Xeon).", "r²SCAN+rVV10 single point of a slab in our DFT code (60 atoms): 60 s on 16 vCPUs (Intel Xeon)."]}